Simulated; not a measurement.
{"material": "Ni₃Ge on 3C-SiC(110)", "family": "contacts to silicon carbide", "design": {"semiconductor": "3C-SiC", "face": "(110)", "contact": "Ni3Ge"}, "name": "Ni₃Ge on 3C-SiC(110)", "semiconductor": "3C-SiC", "semiconductor_face": "(110)", "contact": "Ni3Ge", "contact_structure": "Cu₃Au type", "contact_space_group": "Pm-3m", "spin": "none, so any magnetic order is left out", "terminating_element": null, "segregated_element": null, "method": "Periodic cells of alternating semiconductor and contact, each with two interfaces and its own orientation of the contact, which takes the strain. The learned potential PET-MAD chose each cell's endings and arrangement. Our DFT code then relaxed all but the semiconductor's middle in r²SCAN (PAW, 480 eV). A barrier joins r²SCAN's Fermi level to the bulk's HSE06 band edges through the electrostatic potential in that middle, with spin–orbit coupling in the valence edge. It and the interface energy are means of the cell's two interfaces. The interface energy is against the bulk semiconductor and the strained contact, whose strain energy is the learned potential's, at the chemical potentials given, which are in the middle of any range that is left free, and against the pure element for any added atoms. That with no reservoir has each cell at the potentials that favour it least, of those that the two crystals allow. A relaxation has settled once its forces are under 0.12 eV/Å and the next step promises under 0.03 eV, or once they are under 0.35 eV/Å and two steps have gained under 0.03 eV.", "check_against_measurements": {"summary": "This method failed its comparison with measurements on such contacts. Against 8 published barriers of cleanly laid or reacted contacts on bare 6H-SiC, it was 0.39 eV off (root mean square), and 0.18 eV too high on average. Seven more, on oxygen-covered 3C-SiC, were 0.71 eV too low. Over all 15, the difference between two contacts was 0.51 eV off, which is worse than the 0.41 eV of predicting none, and had the right sign in only 12 of 23 pairs that differ by 0.2 eV or more. Most compounds, and interface energies, are unchecked. The calculated gaps are 0.11 to 0.14 eV under the measured ones in Hara's thesis (Kyoto University). So these values are this method's, and aren't known to be a real contact's.", "properties": {}}, "notes": ["with one cell, the barrier is that of the arrangement found, and another search could give a different one", "every interface is clean and at 0 K; the search lets the outer 3 to 4 Å of each crystal mix, which for a reactive metal can take up most or all of the contact, as that may be only 11 Å thick", "the search is short and can miss the lowest arrangement, and the barriers have no image lowering or band bending", "the k-mesh is shifted to leave out the zone's centre, so states at a band's very edge aren't sampled; a negative barrier means that the Fermi level lies in the band, and its size is rough", "VASP supplied the band edges' small steps from the k-mesh to the true extrema, and the spin–orbit shift"], "electron_barrier_eV": 0.69, "hole_barrier_eV": 1.53, "hse06_band_gap_eV": 2.22, "interface_energy_J_per_m2": 2.15, "interface_energy_with_no_reservoir_J_per_m2": 2.59, "values_are": "means over the cells", "cells_without_a_result": 0, "barrier_standard_error_eV": 0.27, "barrier_standard_error_is": "from the 0.27 eV by which such a contact's cells usually scatter", "chemical_potentials_against_the_elements_eV": {"Si": -0.36, "C": -0.36, "Ni": -0.16, "Ge": -0.49}, "cells": [{"contact_face": "(110)", "contact_strains_percent": [0.6, 0.6], "area_angstrom2": 53.6, "formula": "C51Ge15Ni52Si56", "electron_barrier_eV": 0.69, "hole_barrier_eV": 1.53, "interface_energy_J_per_m2": 2.15, "rough_electron_barriers_at_the_semiconductors_upper_and_lower_faces_from_the_field_in_its_middle_eV": [0.86, 0.52], "k_mesh": [4, 4, 1], "largest_force_eV_per_angstrom": 0.067, "relaxation_settled": true, "thickest_mixed_layer_angstrom": 0.1, "contact_atoms": 67, "contact_atoms_over_3.6_angstrom_from_the_semiconductors": 43, "structure_from_the_learned_potential": {"lattice_angstrom": [[6.157, 0.0, 0.0], [0.0, 8.707, 0.0], [-2.55, 2.498, 35.345]], "species": ["Ni", "Ni", "Ni", "Ni", "Ni", "Ni", "Ge", "Ge", "Ni", "Ni", "Ge", "Ni", "Ni", "Ni", "Ni", "Ni", "Ni", "Ni", "Si", "Ni", "Si", "Si", "Si", "Si", "C", "Si", "C", "Si", "Si", "C", "C", "Si", "Si", "C", "C", "C", "C", "Si", "Si", "C", "C", "Si", "C", "C", "Si", "Si", "Si", "Si", "C", "Si", "C", "Si", "C", "Si", "C", "Si", "C", "Si", "C", "Si", "C", "Si", "C", "Si", "C", "Si", "C", "Si", "C", "Si", "C", "Si", "C", "Si", "C", "Si", "C", "Si", "C", "Si", "C", "Si", "C", "Si", "C", "Si", "C", "Si", "C", "Si", "C", "Si", "C", "Si", "C", "Si", "C", "Si", "C", "Si", "C", "Si", "C", "Si", "C", "Si", "C", "Si", "C", "Si", "C", "C", "Si", "C", "C", "Si", "Si", "Si", "C", "Si", "C", "Si", "C", "C", "Si", "Si", "Ni", "Ni", "Ni", "Ni", "Ni", "Ni", "Ni", "Ge", "Ge", "Ni", "Ge", "Ni", "Ni", "Ni", "Ni", "Ni", "Ni", "Ni", "Ni", "Ni", "Ni", "Ge", "Ge", "Ge", "Ni", "Ni", "Ni", "Ni", "Ni", "Ni", "Ni", "Ni", "Ni", "Ge", "Ge", "Ge", "Ni", "Ni", "Ni", "Ni", "Ni", "Ni", "Ni", "Ni", "Ni", "Ge", "Ge", "Ge"], "cartesian_positions_angstrom": [[0.955, 1.504, -15.539], [2.882, 7.335, -15.45], [2.981, 2.949, -15.422], [0.894, 5.834, -15.404], [5.038, 0.065, -15.302], [4.981, 4.499, -15.269], [4.998, 2.324, -14.35], [0.943, 7.913, -14.232], [0.986, 3.582, -14.138], [2.921, 0.708, -14.101], [2.849, 5.058, -14.034], [4.578, 6.67, -13.977], [0.539, 1.255, -13.213], [0.293, 5.647, -13.05], [3.207, 2.764, -12.847], [3.274, 7.946, -12.174], [5.743, 3.343, -12.14], [5.923, 7.94, -12.135], [4.667, 1.289, -11.827], [1.822, 4.361, -11.748], [4.633, 6.225, -11.717], [1.498, 2.161, -11.497], [1.538, 6.718, -11.469], [6.14, 4.325, -10.078], [4.608, 5.421, -10.013], [3.057, 8.691, -10.021], [1.516, 5.484, -9.997], [0.014, 8.694, -10.002], [3.085, 4.378, -9.964], [4.612, 1.034, -9.948], [1.542, 1.107, -9.949], [4.624, 2.177, -8.492], [4.617, 6.536, -8.481], [0.002, 3.271, -8.494], [3.08, 3.263, -8.475], [3.069, 7.602, -8.476], [0.006, 7.6, -8.465], [1.538, 6.527, -8.447], [1.536, 2.187, -8.444], [4.618, 5.445, -6.94], [4.618, 1.093, -6.939], [6.155, 4.354, -6.938], [1.539, 5.435, -6.924], [1.539, 1.091, -6.92], [3.08, 0.002, -6.932], [6.155, 0.001, -6.928], [3.082, 4.357, -6.923], [4.618, 6.531, -5.39], [3.08, 3.264, -5.391], [4.618, 2.174, -5.391], [3.079, 7.619, -5.394], [1.539, 6.531, -5.385], [6.155, 3.266, -5.396], [1.538, 2.178, -5.383], [6.157, 7.619, -5.391], [0.0, 0.0, -3.848], [4.618, 5.442, -3.848], [0.0, 4.354, -3.848], [4.618, 1.088, -3.848], [3.079, 0.0, -3.848], [1.539, 5.442, -3.848], [3.079, 4.354, -3.848], [1.539, 1.088, -3.848], [1.539, 2.177, -2.309], [0.0, 7.619, -2.309], [1.539, 6.531, -2.309], [0.0, 3.265, -2.309], [4.618, 2.177, -2.309], [3.079, 7.619, -2.309], [4.618, 6.531, -2.309], [3.079, 3.265, -2.309], [3.079, 4.354, -0.77], [1.539, 1.088, -0.77], [3.079, 0.0, -0.77], [1.539, 5.442, -0.77], [6.157, 4.354, -0.77], [4.618, 1.088, -0.77], [6.157, 0.0, -0.77], [4.618, 5.442, -0.77], [4.618, 6.531, 0.77], [3.079, 3.265, 0.77], [4.618, 2.177, 0.77], [3.079, 7.619, 0.77], [1.539, 6.531, 0.77], [0.0, 3.265, 0.77], [1.539, 2.177, 0.77], [0.0, 7.619, 0.77], [0.0, 0.0, 2.309], [4.618, 5.442, 2.309], [0.0, 4.354, 2.309], [4.618, 1.088, 2.309], [3.079, 0.0, 2.309], [1.539, 5.442, 2.309], [3.079, 4.354, 2.309], [1.539, 1.088, 2.309], [1.539, 2.177, 3.848], [0.0, 7.619, 3.848], [1.539, 6.531, 3.848], [0.0, 3.265, 3.848], [4.618, 2.177, 3.848], [3.079, 7.619, 3.848], [4.618, 6.531, 3.848], [3.079, 3.265, 3.848], [3.079, 4.342, 5.389], [1.536, 1.105, 5.392], [3.074, 0.014, 5.388], [1.544, 5.422, 5.383], [-0.0, 4.349, 5.413], [4.621, 1.094, 5.393], [0.006, 0.011, 5.371], [4.613, 5.434, 5.391], [0.043, 7.57, 6.864], [4.608, 6.559, 6.901], [3.046, 7.627, 6.908], [3.09, 3.243, 6.922], [1.528, 2.188, 6.958], [1.555, 6.484, 6.942], [4.623, 2.16, 6.974], [6.147, 3.284, 6.984], [0.011, 8.634, 8.366], [4.633, 0.958, 8.409], [3.02, 4.306, 8.474], [1.486, 1.114, 8.522], [1.563, 5.472, 8.516], [2.99, 8.677, 8.508], [0.048, 4.311, 8.646], [4.588, 5.905, 8.993], [5.954, 1.975, 9.572], [2.175, 2.452, 9.904], [2.333, 6.733, 9.927], [4.641, 8.315, 10.021], [4.43, 3.841, 10.159], [2.455, 0.266, 11.123], [0.413, 7.549, 11.153], [4.381, 1.762, 11.278], [0.428, 3.438, 11.294], [2.467, 4.69, 11.31], [4.485, 6.166, 11.319], [0.371, 1.056, 12.301], [2.429, 2.505, 12.44], [0.406, 5.52, 12.468], [2.432, 6.899, 12.475], [4.49, 8.327, 12.497], [4.522, 4.019, 12.566], [4.507, 1.811, 13.708], [0.394, 7.655, 13.705], [2.424, 4.713, 13.742], [2.434, 0.366, 13.688], [4.492, 6.184, 13.774], [0.395, 3.255, 13.724], [2.431, 6.905, 14.976], [4.49, 3.988, 14.982], [0.403, 1.104, 14.91], [4.497, 8.358, 14.973], [0.377, 5.459, 14.961], [2.452, 2.533, 14.958], [2.437, 0.368, 16.215], [4.481, 6.172, 16.221], [0.4, 3.275, 16.198], [0.391, 7.627, 16.21], [2.435, 4.727, 16.201], [4.492, 1.81, 16.194], [0.38, 5.459, 17.45], [2.417, 2.535, 17.472], [4.495, 8.334, 17.454], [2.441, 6.921, 17.493], [4.493, 3.974, 17.403], [0.369, 1.086, 17.412], [0.404, 7.637, 18.721], [2.462, 4.736, 18.642], [4.455, 1.799, 18.658], [4.498, 6.184, 18.706], [0.412, 3.259, 18.691], [2.424, 0.388, 18.736]]}, "structure_relaxed_in_r2scan": {"lattice_angstrom": [[6.157, 0.0, 0.0], [0.0, 8.707, 0.0], [-2.571, 2.527, 35.366]], "species": ["Ni", "Ni", "Ni", "Ni", "Ni", "Ni", "Ge", "Ge", "Ni", "Ni", "Ge", "Ni", "Ni", "Ni", "Ni", "Ni", "Ni", "Ni", "Si", "Ni", "Si", "Si", "Si", "Si", "C", "Si", "C", "Si", "Si", "C", "C", "Si", "Si", "C", "C", "C", "C", "Si", "Si", "C", "C", "Si", "C", "C", "Si", "Si", "Si", "Si", "C", "Si", "C", "Si", "C", "Si", "C", "Si", "C", "Si", "C", "Si", "C", "Si", "C", "Si", "C", "Si", "C", "Si", "C", "Si", "C", "Si", "C", "Si", "C", "Si", "C", "Si", "C", "Si", "C", "Si", "C", "Si", "C", "Si", "C", "Si", "C", "Si", "C", "Si", "C", "Si", "C", "Si", "C", "Si", "C", "Si", "C", "Si", "C", "Si", "C", "Si", "C", "Si", "C", "Si", "C", "C", "Si", "C", "C", "Si", "Si", "Si", "C", "Si", "C", "Si", "C", "C", "Si", "Si", "Ni", "Ni", "Ni", "Ni", "Ni", "Ni", "Ni", "Ge", "Ge", "Ni", "Ge", "Ni", "Ni", "Ni", "Ni", "Ni", "Ni", "Ni", "Ni", "Ni", "Ni", "Ge", "Ge", "Ge", "Ni", "Ni", "Ni", "Ni", "Ni", "Ni", "Ni", "Ni", "Ni", "Ge", "Ge", "Ge", "Ni", "Ni", "Ni", "Ni", "Ni", "Ni", "Ni", "Ni", "Ni", "Ge", "Ge", "Ge"], "cartesian_positions_angstrom": [[0.964, 1.477, -15.553], [2.889, 7.289, -15.496], [3.006, 2.923, -15.44], [0.906, 5.82, -15.429], [5.053, 0.046, -15.316], [4.968, 4.498, -15.277], [5.01, 2.316, -14.345], [0.985, 7.9, -14.234], [0.981, 3.589, -14.21], [2.991, 0.638, -14.089], [2.859, 5.017, -13.979], [4.542, 6.676, -13.958], [0.616, 1.281, -13.23], [0.272, 5.631, -13.07], [3.124, 2.689, -12.904], [3.259, 7.925, -12.154], [5.766, 3.312, -12.151], [5.92, 7.962, -12.164], [4.646, 1.26, -11.842], [1.844, 4.356, -11.741], [4.65, 6.235, -11.704], [1.491, 2.164, -11.462], [1.517, 6.702, -11.478], [6.138, 4.319, -10.085], [4.607, 5.427, -10.012], [3.065, 8.7, -10.017], [1.506, 5.492, -9.994], [0.006, 8.704, -10.018], [3.073, 4.4, -9.942], [4.609, 1.049, -9.941], [1.542, 1.103, -9.939], [4.621, 2.187, -8.486], [4.616, 6.542, -8.472], [0.002, 3.276, -8.489], [3.076, 3.271, -8.466], [3.066, 7.605, -8.47], [0.004, 7.607, -8.47], [1.535, 6.532, -8.441], [1.534, 2.188, -8.438], [4.617, 5.447, -6.935], [4.615, 1.098, -6.936], [6.154, 4.357, -6.94], [1.538, 5.438, -6.92], [1.537, 1.091, -6.916], [3.079, 0.005, -6.935], [6.152, 0.005, -6.934], [3.081, 4.362, -6.919], [4.618, 6.532, -5.389], [3.078, 3.266, -5.389], [4.618, 2.176, -5.39], [3.079, 7.622, -5.393], [1.538, 6.532, -5.385], [6.155, 3.268, -5.395], [1.537, 2.177, -5.383], [6.156, 7.622, -5.392], [0.0, 0.0, -3.848], [4.618, 5.442, -3.848], [0.0, 4.354, -3.848], [4.618, 1.088, -3.848], [3.079, 0.0, -3.848], [1.539, 5.442, -3.848], [3.079, 4.354, -3.848], [1.539, 1.088, -3.848], [1.539, 2.177, -2.309], [0.0, 7.619, -2.309], [1.539, 6.531, -2.309], [0.0, 3.265, -2.309], [4.618, 2.177, -2.309], [3.079, 7.619, -2.309], [4.618, 6.531, -2.309], [3.079, 3.265, -2.309], [3.079, 4.354, -0.77], [1.539, 1.088, -0.77], [3.079, 0.0, -0.77], [1.539, 5.442, -0.77], [6.157, 4.354, -0.77], [4.618, 1.088, -0.77], [6.157, 0.0, -0.77], [4.618, 5.442, -0.77], [4.618, 6.531, 0.77], [3.079, 3.265, 0.77], [4.618, 2.177, 0.77], [3.079, 7.619, 0.77], [1.539, 6.531, 0.77], [0.0, 3.265, 0.77], [1.539, 2.177, 0.77], [0.0, 7.619, 0.77], [0.0, 0.0, 2.309], [4.618, 5.442, 2.309], [0.0, 4.354, 2.309], [4.618, 1.088, 2.309], [3.079, 0.0, 2.309], [1.539, 5.442, 2.309], [3.079, 4.354, 2.309], [1.539, 1.088, 2.309], [1.539, 2.177, 3.848], [0.0, 7.619, 3.848], [1.539, 6.531, 3.848], [0.0, 3.265, 3.848], [4.618, 2.177, 3.848], [3.079, 7.619, 3.848], [4.618, 6.531, 3.848], [3.079, 3.265, 3.848], [3.084, 4.344, 5.384], [1.538, 1.103, 5.389], [3.076, 0.014, 5.383], [1.548, 5.424, 5.379], [0.002, 4.35, 5.41], [4.624, 1.092, 5.395], [0.009, 0.009, 5.369], [4.616, 5.438, 5.393], [0.043, 7.571, 6.864], [4.607, 6.552, 6.919], [3.052, 7.632, 6.904], [3.094, 3.243, 6.914], [1.535, 2.188, 6.946], [1.559, 6.491, 6.932], [4.627, 2.155, 6.971], [6.158, 3.279, 6.981], [0.033, 8.646, 8.355], [4.65, 0.95, 8.42], [3.003, 4.282, 8.479], [1.504, 1.128, 8.512], [1.577, 5.494, 8.505], [2.975, 8.663, 8.512], [0.086, 4.287, 8.648], [4.605, 5.843, 9.004], [5.918, 1.919, 9.661], [2.159, 2.474, 9.934], [2.342, 6.737, 9.957], [4.648, 8.276, 9.994], [4.449, 3.81, 10.161], [2.438, 0.27, 11.118], [0.414, 7.544, 11.146], [4.325, 1.747, 11.309], [0.418, 3.458, 11.292], [2.459, 4.692, 11.296], [4.475, 6.163, 11.324], [0.361, 1.066, 12.292], [2.409, 2.517, 12.477], [0.405, 5.535, 12.486], [2.425, 6.911, 12.493], [4.497, 8.328, 12.485], [4.502, 4.018, 12.56], [4.498, 1.81, 13.711], [0.383, 7.664, 13.713], [2.426, 4.728, 13.74], [2.421, 0.367, 13.681], [4.484, 6.185, 13.778], [0.384, 3.265, 13.722], [2.425, 6.919, 14.991], [4.49, 3.994, 14.976], [0.404, 1.112, 14.908], [4.486, 8.362, 14.966], [0.378, 5.466, 14.968], [2.452, 2.546, 14.97], [2.431, 0.38, 16.219], [4.482, 6.178, 16.227], [0.397, 3.279, 16.198], [0.384, 7.63, 16.221], [2.433, 4.736, 16.207], [4.485, 1.818, 16.196], [0.379, 5.448, 17.456], [2.41, 2.548, 17.479], [4.487, 8.346, 17.449], [2.441, 6.93, 17.504], [4.496, 3.982, 17.407], [0.365, 1.094, 17.405], [0.392, 7.632, 18.714], [2.465, 4.752, 18.652], [4.448, 1.811, 18.659], [4.488, 6.2, 18.717], [0.415, 3.258, 18.72], [2.42, 0.402, 18.756]]}}], "notes_on_the_results": {"notes": ["the search could add or remove atoms at the chemical potentials given, as if from a reservoir, and the interface energy includes what that gained; had the two crystals been their only source, with pure elements left over, the same cells would give 2.59 J/m², or less if those elements reacted in turn"]}, "run_times": ["structure search with the learned potential PET-MAD, 2 runs (126 to 174 atoms): 522 to 1,048 s each on 16 vCPUs (AMD EPYC).", "r²SCAN relaxation in our DFT code (174 atoms): 225 s on 16 vCPUs (Intel Xeon).", "r²SCAN single point in our DFT code (174 atoms): 2,014 s on 16 vCPUs (Intel Xeon)."]}